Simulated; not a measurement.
{"material": "amorphous SiO₂/largely crystalline HfO₂ with an oxide layer of 50% B and 50% P", "family": "dipole layers between amorphous silica and largely crystalline hafnia", "design": {"dopant": "P", "codopant": "B", "share": 50}, "added_cations_1e14_per_cm2": {"B": 3.63, "P": 3.63}, "method": "Learned potentials made this structure. NEP89 quenched the two films, and PET-MAD relaxed them, and then, with every mass set to 25 u, melted the middle of the stack at 5000 K, held it at 3200 K for 4.5 ps, cooled it to 1400 K in 9 ps and then to 100 K, and relaxed it. r²SCAN at 500 eV (PAW, Γ point, dipole correction) then relaxed it for up to 12 steps, towards 0.12 eV/Å. Atoms tagged 0 stayed where the potentials put them, and those tagged 2 moved as one body. The undoped stacks' and crystalline oxides' values were calculated beforehand in the DFT code, with the same PAW files. A threshold shift is the vacuum step of a blank, which is the same stack with a layer of HfO₂, less this stack's. In trials with P alone, no chain of bonds joined the silica to the hafnia in 3 of 16 cells. The shift of such a cell is that of two separate faces with the oxide between them, and not of a bonded gate stack.", "check_against_measurements": "This method missed its check: for six elements, differences between mean shifts were 0.32 V off, where 0.25 was allowed and predicting no change gives 0.44. That supports a large change's direction, and not its size. The other quantities are unchecked. No measured shift was compared for B. No measured shift was compared for P.", "limits": "There is no silicon channel, gate metal or fixed charge, and the layer was put at the interface by hand. The potentials have no explicit long-range electrostatics. PET-MAD's energies favour large dipoles more than r²SCAN's do, so it probably exaggerates differences between layers. The slab's free faces can set its gap. The melt's height is fixed by an assumed volume for each oxide, which the added thickness mostly repeats.", "note": "This is one small glass. Its step scatters from glass to glass by 0.6 to 1.2 V, depending on the layer, so only the mean of many is a prediction. A state's shares are as the DFT code divides it among the atoms, and another division would give other shares.", "zero_of_the_shifts": "The blank only adds HfO₂ to HfO₂, which should shift nothing, yet its vacuum step lies 0.26 ± 0.05 V from that of the stack with no layer, for an unknown cause. So the zero of these shifts is unsure by about that much, and those from the blank were mostly more negative than the measured ones.", "threshold_shift_of_all_cells_V": {"mean": -0.343, "standard_error": 0.113, "cells": 126, "mean_from_the_stack_with_no_layer": -0.078}, "r2SCAN": {"vacuum_step_hafnia_less_silica_eV": -0.786, "slab_gap_eV": 3.786, "highest_filled_state_shares": {"O": 0.96, "Si": 0.0, "Hf": 0.01, "B": 0.0, "P": 0.03}, "lowest_empty_state_shares": {"O": 0.46, "Si": 0.0, "Hf": 0.54, "B": 0.0, "P": 0.0}, "threshold_shift_V": 0.019, "largest_force_left_eV_per_angstrom": 1.318, "dopants": {"B": {"effective_coordination_number": 2.95, "oxygen_bond_angstrom": 1.36, "share_of_its_oxygens_on_Si": 0.36, "share_of_its_oxygens_on_Hf": 0.45}, "P": {"effective_coordination_number": 3.89, "oxygen_bond_angstrom": 1.535, "share_of_its_oxygens_on_Si": 0.31, "share_of_its_oxygens_on_Hf": 0.5}}, "Si_O_Si_bridges": 43, "oxygens_on_one_Si": 10, "O_O_bonds": 0}, "structure_from_the_learned_potentials": {"cell_angstrom": [10.5, 10.5, 30.0], "elements": "O Si Si O O Si Si O O Si O O O O O O Si Si O O O O O Si O O O O O Si O O Si Si Si O O O O O Si O Si O O Si O Si O O O O O O Si Si Si O Si O Si O O O O O Si Si Si O O O O O Hf O O O O O Hf O Hf O Hf O O O O Hf O O O O O Hf O Hf Hf O Hf O O Hf Hf O O O O Hf O O Hf O O Hf Hf O Hf Hf O Hf Hf O O O Hf O O O O Hf O Hf O O Hf Hf O O O O O O O O B O P B P O P O O O O P B O O O O B O O O O", "tags": "100010010110110111110011000011111010011100101100100110011100101100100111222212212121221211222221122221211212112212211212111111212112211222111111111111111111111111111111", "positions_angstrom": [[0.012, 9.65, 12.46], [0.858, 0.258, 6.789], [0.683, 7.931, 6.441], [0.767, 7.976, 8.071], [4.212, 4.093, 14.585], [5.648, 7.048, 6.696], [1.409, 3.101, 6.854], [4.812, 5.516, 12.759], [6.904, 7.275, 5.643], [3.763, 1.022, 11.894], [8.364, 5.05, 14.318], [8.52, 2.298, 8.317], [4.331, 2.154, 12.929], [6.445, 2.731, 14.616], [2.857, 6.079, 8.161], [5.114, 0.15, 11.597], [1.615, 6.712, 13.874], [4.858, 2.628, 14.376], [7.968, 10.286, 11.564], [2.039, 8.869, 10.274], [10.346, 3.455, 6.596], [1.143, 9.414, 5.907], [2.572, 0.148, 12.572], [9.365, 9.462, 11.352], [4.306, 6.373, 6.04], [8.108, 4.556, 7.095], [7.948, 8.412, 7.728], [8.141, 2.042, 5.843], [0.978, 0.541, 14.588], [7.784, 2.677, 9.712], [9.037, 7.904, 11.278], [2.337, 6.331, 10.67], [5.138, 6.619, 11.595], [8.178, 8.204, 6.107], [6.549, 0.111, 10.838], [1.36, 10.481, 8.312], [1.685, 6.778, 5.913], [3.056, 1.69, 10.571], [6.368, 9.443, 9.718], [1.734, 7.8, 12.709], [8.206, 0.493, 6.397], [6.148, 6.028, 7.844], [10.333, 2.961, 11.668], [6.993, 0.261, 7.492], [0.074, 6.162, 13.856], [2.574, 7.792, 11.348], [1.627, 2.932, 8.441], [8.802, 3.104, 6.92], [10.038, 9.705, 9.882], [5.395, 8.51, 7.425], [6.852, 3.969, 9.346], [8.934, 2.899, 10.845], [4.84, 6.126, 10.082], [9.749, 0.4, 6.911], [2.838, 5.842, 6.567], [2.285, 2.966, 9.917], [8.18, 6.609, 11.01], [6.716, 6.89, 11.629], [6.639, 9.308, 8.16], [1.596, 1.596, 6.221], [0.987, 0.318, 12.998], [2.412, 4.269, 6.281], [4.154, 7.912, 11.763], [6.73, 1.572, 10.187], [9.667, 7.594, 5.918], [8.064, 9.692, 5.402], [3.367, 5.646, 9.626], [0.899, 9.18, 9.162], [7.376, 5.182, 8.412], [8.23, 6.105, 9.466], [0.344, 1.556, 12.187], [3.445, 4.066, 9.816], [4.489, 6.528, 22.786], [4.159, 8.277, 24.597], [3.011, 10.027, 24.171], [6.968, 4.778, 24.551], [5.191, 4.85, 21.036], [9.412, 8.28, 24.594], [7.011, 10.031, 22.592], [0.118, 2.512, 18.138], [0.347, 1.278, 23.065], [9.643, 8.44, 16.926], [5.604, 4.777, 23.073], [6.954, 9.87, 18.992], [3.014, 3.027, 24.169], [1.716, 4.783, 24.547], [2.014, 7.477, 15.236], [7.017, 6.522, 22.59], [0.424, 1.252, 20.891], [1.051, 9.923, 20.332], [4.487, 3.028, 22.778], [4.485, 10.03, 22.787], [9.738, 6.531, 22.782], [1.714, 1.278, 24.537], [9.412, 4.783, 24.598], [4.799, 9.841, 19.678], [3.508, 6.122, 19.699], [8.267, 6.528, 24.174], [5.602, 1.28, 23.076], [9.41, 1.273, 24.593], [8.265, 3.029, 24.18], [0.227, 4.761, 20.916], [1.761, 3.032, 22.585], [3.158, 4.718, 21.042], [3.631, 4.792, 18.033], [7.017, 3.028, 22.593], [1.714, 4.926, 17.587], [9.737, 3.032, 22.789], [9.175, 4.603, 18.871], [10.035, 2.92, 19.982], [9.731, 10.028, 22.776], [6.97, 8.277, 24.543], [7.525, 5.502, 17.624], [1.761, 10.025, 22.584], [1.766, 6.527, 22.585], [10.5, 4.365, 17.146], [5.988, 8.811, 16.948], [4.156, 1.282, 24.597], [0.71, 1.483, 16.286], [3.014, 6.527, 24.172], [9.484, 6.113, 16.713], [7.505, 0.292, 20.571], [9.643, 6.405, 20.261], [7.012, 7.208, 16.761], [10.494, 9.964, 18.637], [8.673, 10.102, 14.292], [0.352, 4.782, 23.07], [7.702, 6.571, 19.637], [1.718, 8.28, 24.542], [0.476, 3.241, 15.613], [0.105, 8.21, 20.958], [8.265, 10.027, 24.173], [6.968, 1.282, 24.552], [5.615, 6.597, 19.997], [2.9, 10.028, 19.944], [4.158, 4.773, 24.592], [0.351, 8.281, 23.066], [5.6, 8.279, 23.073], [10.486, 7.028, 18.638], [8.376, 1.947, 20.11], [2.364, 8.431, 17.478], [5.486, 8.385, 20.991], [4.733, 0.406, 17.738], [5.674, 0.887, 20.815], [9.499, 0.225, 16.685], [3.708, 6.335, 16.688], [3.887, 5.051, 13.654], [2.503, 1.305, 17.114], [3.087, 7.72, 16.408], [7.456, 2.913, 15.522], [4.01, 1.533, 16.988], [2.928, 3.577, 19.619], [8.314, 0.318, 15.501], [10.203, 3.835, 13.037], [2.593, 5.465, 13.642], [4.396, 2.94, 17.411], [4.331, 1.475, 15.447], [9.457, 5.164, 13.36], [9.93, 7.201, 17.416], [8.442, 1.893, 15.454], [7.572, 3.819, 16.515], [5.698, 5.294, 18.362], [5.064, 8.128, 18.574], [9.894, 9.627, 17.498], [7.026, 10.421, 16.198], [1.054, 3.542, 10.797], [4.317, 8.539, 15.838], [8.998, 5.524, 11.906]]}, "structure_after_r2SCAN": {"cell_angstrom": [10.5, 10.5, 30.0], "elements": "O Si Si O O Si Si O O Si O O O O O O Si Si O O O O O Si O O O O O Si O O Si Si Si O O O O O Si O Si O O Si O Si O O O O O O Si Si Si O Si O Si O O O O O Si Si Si O O O O O Hf O O O O O Hf O Hf O Hf O O O O Hf O O O O O Hf O Hf Hf O Hf O O Hf Hf O O O O Hf O O Hf O O Hf Hf O Hf Hf O Hf Hf O O O Hf O O O O Hf O Hf O O Hf Hf O O O O O O O O B O P B P O P O O O O P B O O O O B O O O O", "tags": "100010010110110111110011000011111010011100101100100110011100101100100111222212212121221211222221122221211212112212211212111111212112211222111111111111111111111111111111", "positions_angstrom": [[-0.277, 9.706, 12.646], [0.858, 0.258, 6.789], [0.683, 7.931, 6.441], [0.767, 7.976, 8.071], [3.667, 4.147, 14.511], [5.648, 7.048, 6.696], [1.409, 3.101, 6.854], [4.582, 5.505, 12.784], [6.904, 7.275, 5.643], [3.569, 0.914, 11.902], [8.542, 4.71, 14.653], [8.52, 2.298, 8.317], [3.889, 2.06, 13.004], [5.835, 2.708, 14.664], [2.857, 6.079, 8.161], [5.01, 0.18, 11.617], [1.262, 6.971, 13.77], [4.247, 2.648, 14.445], [7.857, 10.152, 11.509], [2.123, 8.842, 10.154], [10.346, 3.455, 6.596], [1.143, 9.414, 5.907], [2.355, 0.018, 12.524], [9.271, 9.365, 11.408], [4.306, 6.373, 6.04], [8.108, 4.556, 7.095], [7.948, 8.412, 7.728], [8.141, 2.042, 5.843], [0.83, 0.545, 14.665], [7.772, 2.673, 9.715], [8.984, 7.783, 11.4], [2.246, 6.252, 10.628], [4.962, 6.635, 11.659], [8.178, 8.204, 6.107], [6.449, 0.103, 10.847], [1.36, 10.481, 8.312], [1.685, 6.778, 5.913], [2.976, 1.596, 10.533], [6.247, 9.475, 9.687], [1.296, 7.795, 12.399], [8.206, 0.493, 6.397], [6.148, 6.028, 7.844], [10.329, 2.971, 11.65], [6.993, 0.261, 7.492], [-0.234, 6.298, 13.85], [2.424, 7.736, 11.272], [1.627, 2.932, 8.441], [8.802, 3.104, 6.92], [10.063, 9.594, 9.989], [5.395, 8.51, 7.425], [6.852, 3.969, 9.346], [8.937, 2.946, 10.826], [4.758, 6.159, 10.122], [9.749, 0.4, 6.911], [2.838, 5.842, 6.567], [2.293, 2.922, 9.903], [7.983, 6.584, 11.141], [6.521, 7.011, 11.69], [6.639, 9.308, 8.16], [1.596, 1.596, 6.221], [0.818, 0.31, 13.087], [2.412, 4.269, 6.281], [3.934, 7.879, 11.876], [6.736, 1.566, 10.225], [9.667, 7.594, 5.918], [8.064, 9.692, 5.402], [3.33, 5.601, 9.621], [0.899, 9.18, 9.162], [7.376, 5.182, 8.412], [8.13, 6.082, 9.592], [0.251, 1.58, 12.264], [3.464, 4.018, 9.814], [3.254, 6.645, 22.802], [2.924, 8.394, 24.613], [1.775, 10.145, 24.187], [5.732, 4.895, 24.567], [3.892, 5.044, 21.029], [8.177, 8.398, 24.61], [5.775, 10.148, 22.607], [-0.822, 2.634, 17.973], [-0.889, 1.395, 23.081], [8.971, 8.496, 16.76], [4.368, 4.894, 23.088], [6.043, 9.98, 19.191], [1.778, 3.144, 24.185], [0.48, 4.9, 24.563], [1.518, 7.991, 14.963], [5.781, 6.639, 22.605], [-0.774, 1.36, 20.874], [-0.053, 10.061, 20.377], [3.251, 3.145, 22.794], [3.25, 10.147, 22.802], [8.502, 6.648, 22.797], [0.479, 1.395, 24.553], [8.176, 4.9, 24.614], [3.701, 9.991, 19.789], [2.339, 6.406, 19.602], [7.031, 6.645, 24.19], [4.366, 1.397, 23.092], [8.174, 1.391, 24.609], [7.03, 3.146, 24.195], [-0.773, 4.914, 20.912], [0.526, 3.149, 22.601], [1.834, 5.08, 20.951], [2.467, 5.091, 17.954], [5.781, 3.145, 22.609], [0.612, 5.094, 17.249], [8.502, 3.149, 22.805], [8.196, 4.742, 18.823], [9.051, 3.087, 19.787], [8.496, 10.145, 22.792], [5.735, 8.394, 24.559], [6.552, 5.715, 17.75], [0.526, 10.142, 22.6], [0.53, 6.644, 22.6], [9.438, 4.333, 16.743], [5.258, 9.146, 17.209], [2.92, 1.399, 24.613], [0.2, 1.471, 16.298], [1.778, 6.644, 24.188], [8.495, 6.206, 16.711], [6.435, 0.61, 20.658], [8.612, 6.526, 20.247], [6.225, 7.519, 17.017], [9.674, 10.037, 18.522], [7.863, 10.867, 14.107], [-0.883, 4.899, 23.086], [6.644, 6.639, 19.753], [0.483, 8.397, 24.557], [0.011, 3.142, 15.523], [-1.041, 8.346, 20.971], [7.029, 10.144, 24.189], [5.732, 1.399, 24.568], [4.528, 6.726, 20.013], [1.808, 10.152, 20.022], [2.922, 4.891, 24.608], [-0.885, 8.398, 23.082], [4.364, 8.396, 23.089], [9.461, 7.164, 18.647], [7.35, 2.175, 19.969], [1.491, 8.938, 17.245], [4.258, 8.484, 21.037], [4.09, 0.724, 17.912], [4.557, 1.075, 20.852], [8.946, 0.272, 16.456], [2.7, 6.701, 16.7], [3.563, 5.188, 13.65], [1.835, 1.479, 17.373], [2.34, 8.15, 16.329], [6.668, 3.088, 15.68], [3.304, 1.816, 17.168], [1.634, 3.921, 19.517], [7.647, 0.644, 15.538], [10.26, 4.01, 12.911], [2.386, 5.846, 13.686], [3.537, 3.268, 17.526], [3.631, 1.68, 15.625], [9.336, 5.112, 13.469], [9.028, 7.267, 17.363], [7.731, 2.202, 15.934], [6.616, 4.168, 16.474], [4.637, 5.57, 18.341], [4.076, 8.37, 18.623], [9.209, 9.673, 17.344], [6.47, 10.537, 16.267], [1.078, 3.492, 10.794], [3.681, 8.855, 15.941], [8.457, 5.449, 12.24]]}, "run_times": ["melt and quench of 2 cells with the learned potential PET-MAD, 64 runs (168 atoms): 2,124 to 6,098 s each on 4 vCPUs (AMD EPYC, Intel Xeon).", "r²SCAN relaxation, 128 runs (168 atoms): 118 to 1,279 s each on 16 vCPUs (AMD EPYC, Intel Xeon).", "HSE06 single point, 4 runs (168 atoms): 417 to 1,063 s each on 16 vCPUs (AMD EPYC, Intel Xeon)."]}